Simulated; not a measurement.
{"formula": "CaLaPd4Sn2", "space_group": "P-6m2", "property": "electric field gradients and quadrupole couplings", "method": {"name": "r²SCAN", "program": "our DFT code", "known_error": "In our tests on 74 crystals, 83 quadrupole couplings of various elements lay typically 10% from the measured ones, and within 25% four times in five, though small ones can be far off."}, "notes": ["The gradients are for atoms at rest. Vzz is the tensor's principal value of largest size. A coupling is the size of eQVzz/h, for the isotope's tabulated quadrupole moment Q (Stone, IAEA, INDC(NDS)-0833, 2021). A site's number counts its element's sites in the structure's order.", "Spin–orbit coupling is left out, which can move the gradients at and beside Sn. In our tests it moved some heavy elements' by next to nothing, and Bi's in Bi₂Se₃ by over half."], "caution": "Some of these results are doubtful; see the notes after them.", "values": {"sites": {"Ca": {"Vzz_1e21_V_per_m2": -1.66, "asymmetry": 0.0, "isotope": "43Ca", "quadrupole_coupling_size_MHz": 1.64, "highest_NQR_line_MHz": 0.352}, "La": {"Vzz_1e21_V_per_m2": -9.18, "asymmetry": 0.0, "Vzz_axis": "along c (towards a neighbouring Pd)", "isotope": "139La", "quadrupole_coupling_size_MHz": 45.7, "highest_NQR_line_MHz": 9.8}, "Pd1": {"Vzz_1e21_V_per_m2": 5.71, "asymmetry": 0.0, "isotope": "105Pd", "quadrupole_coupling_size_MHz": 91.2, "highest_NQR_line_MHz": 27.4}, "Pd2": {"Vzz_1e21_V_per_m2": 5.68, "asymmetry": 0.0, "isotope": "105Pd", "quadrupole_coupling_size_MHz": 90.7, "highest_NQR_line_MHz": 27.2}, "Sn": {"Vzz_1e21_V_per_m2": 16.3, "asymmetry": 0.0}}}, "structure": {"cell": {"a": 4.614, "c": 9.302}, "sites": [["Ca", "1a", 0, 0, 0], ["La", "1d", "1/3", "2/3", 0.5], ["Pd", "2g", 0, 0, 0.3194], ["Pd", "2h", "1/3", "2/3", 0.1742], ["Sn", "2i", "2/3", "1/3", 0.2373]], "relaxed_in": "r²SCAN", "starting_structure": "a calculated one from the Open Quantum Materials Database"}, "ground_state": {"method": "r²SCAN", "program": "our DFT code", "energy_above_hull_meV_per_atom": 25, "magnetic_order": "none"}, "notes_on_the_results": {"notes": ["The gradient at Pd1 and Pd2 is what is left of large parts that cancel. In our repeats of gradients over 0.3 × 10²¹ V/m² that passed our other checks, our DFT code's and VASP's sizes differed by over a quarter at 3 of 36 sites of Pd and 12 of 55 of Pt.", "At Ca, Pd1, Pd2 and Sn, a coarser mesh of k-points may change the gradient by up to a quarter, or by 0.04 × 10²¹ V/m² where it is small."]}, "run_times": {"this_property": ["Our DFT code, r²SCAN single point with electric field gradients (8 atoms, 2,916 k-points): 21 s on 16 vCPUs (AMD EPYC).", "Our DFT code, r²SCAN single point with electric field gradients (8 atoms, 1,372 k-points): 44 s on 4 vCPUs (AMD EPYC).", "Together these used 8.5 vCPU-minutes."]}}